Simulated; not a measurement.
{"formula": "Zr4AgZn3", "space_group": "P4/mmm", "property": "optical response and colour of a metal", "method": {"name": "r²SCAN", "program": "dft", "known_error": "In our tests on 21 metals, its reflectance near 633 nm missed the measured one by 4 percentage points in the median, but by 19 to 28 in copper, TiN and AuAl₂, and in an earlier test by 38 in VN."}, "notes": ["The spectrum is that of independent particles, without local fields or spin–orbit coupling. The free electrons' damping isn't calculated, but taken as 0.1 eV. The transitions between bands are smeared by 0.1 eV, and their lifetimes, which would smooth peaks and dips, are left out.", "A reflectance is a flat surface's at normal incidence, and the colour is that of its mirror reflection in daylight. They and ε are means over polarisations. The film is free-standing and has that mean ε, and the sunlight is AM1.5G. The sphere is far smaller than the wavelength, and a value for a range is a mean over photon energy.", "The lowest plasmon is taken as the first energy at which ε₁ rises through zero with an ε₂ under 2, or under 5 if that zero is sharp. The strongest peak of energy loss can lie far higher. Over 8 eV ε₁ often grazes zero, so the plasmon can be many eV wide, and another zero could have counted. Its energy hasn't been tested against measurement."], "values": {"unscreened_plasma_energy_of_free_electrons_eV": 3.09, "least_unscreened_plasma_energy_over_polarisations_eV": 2.97, "polarisation_of_plasmon_and_onset": "none, as they are those of the mean ε", "lowest_plasmon_eV": 14.16, "interband_onset_eV": null, "reflectance_percent": {"450 nm": 52, "550 nm": 54, "633 nm": 55, "650 nm": 55}, "permittivity_at_633_nm": {"ε1": 1.6, "ε2": 23}, "interband_ε2": {"0.5 eV": 40, "0.75 eV": 41, "1 eV": 31, "1.25 eV": 25, "1.5 eV": 23, "2 eV": 23, "3 eV": 14, "5 eV": 7.0}, "colour_CIELAB": {"L*": 78, "a*": 1, "b*": 2, "C*": 2}, "sunlight_absorbed_by_an_opaque_piece_percent": 45, "daylight_through_a_10_nm_film_percent": 23, "width_of_hyperbolic_range_eV": 0.0, "absorption_of_a_small_sphere_in_water_um2_per_um3": {"400 to 700 nm": 15, "700 to 1350 nm": 5.1}, "mean_interband_ε2_from_800_to_2500_nm": 32}, "structure": {"cell": {"a": 4.715, "c": 6.791}, "sites": [["Zr", "4i", 0, 0.5, 0.255], ["Ag", "1a", 0, 0, 0], ["Zn", "1b", 0, 0, 0.5], ["Zn", "1c", 0.5, 0.5, 0], ["Zn", "1d", 0.5, 0.5, 0.5]], "relaxed_in": "r²SCAN", "starting_structure": "a calculated one from the Alexandria database"}, "ground_state": {"method": "r²SCAN", "program": "dft", "energy_above_hull_meV_per_atom": 63, "magnetic_order": "none"}, "notes_on_the_results": {"notes": ["The free electrons' plasma energy is 3.09 eV (3.1 across c and 3.0 along c). The mean ε₁ first rises through zero at 0.51 eV, but with an ε₂ of 46 that is too damped to count as a plasmon. The lowest zero that is sharp, or has little loss, is the plasmon at 14.16 eV.", "Up to 8 eV, the mean ε₂ of the transitions between bands has a local peak of 8.5 at 6.6 eV. It is already over 1 at 0.3 eV, the lowest energy that is looked at, so no onset is given. A clear window, in which it stays under 1 just above the plasmon, is looked for only where the plasmon lies under 5 eV.", "At 633 nm, depending on the polarisation, it reflects 56% across c and 51% along c, a contrast of 5 points.", "The absorption of a small sphere of it in water has no strong, clear peak between 0.5 and 5 eV, but rises to 56 μm² per μm³ by 5 eV. The sphere's plasmon needs ε₁ near −3.5 and a small ε₂.", "From 2.03 eV to 2.66 eV, ε₁ is negative for one polarisation and positive for another, and that is the widest of several such stretches. But to count as hyperbolic it has to be larger in size than ε₂ in both, and no such range is 0.05 eV wide. Within that stretch it comes nearest at 2.51 eV, where ε is −1.3 + 15i across c and 1.4 + 17i along c."]}, "run_times": {"this_property": ["r²SCAN single point with independent-particle optics (8 atoms, 392 k-points, 196-point k-mesh for the optics, 117 bands, k·p interpolation between the k-points): 52 s on 4 vCPUs (AMD EPYC)."]}}